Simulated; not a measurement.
{"formula": "KNO3", "space_group": "R3m", "property": "phonon spectrum", "method": {"name": "harmonic phonons by finite displacements in r²SCAN", "program": "The DFT code for the forces and phonopy 4.13 for the interpolation, with our own scripts for the force constants and sums", "known_error": "In our tests of r²SCAN on insulators without moments, the highest optical frequency at Γ, without any longitudinal shift, was typically 1.3% from the measured one (91 crystals) and the entropy at 298 K 1.2% (62), with nine in ten within about 6 and 4%, but one soft polar mode was 30% too low."}, "notes": ["The force constants are from frozen waves at 13 distinct wavevectors, on a superlattice that is at least 17 Å across.", "The LO–TO splitting is from Born charges and ε∞ found by perturbation theory with r²SCAN.", "The optical frequencies at Γ are without the shift of the longitudinal modes.", "The sums over the modes are given whether or not the crystal survives to each temperature, and leave out anharmonicity and thermal expansion.", "An instability between the calculated wavevectors could be missed, as could a weak one to a uniform strain.", "The Debye temperature is that of a Debye spectrum with the same mean frequency, and can lie far from the usual one, which rests on the sound waves.", "Wavevectors q are in the reciprocal axes of the conventional cell.", "The remaining notes are on the crystal's structure and ground state.", "The gap in r²SCAN is typically 20 to 30% too narrow, by our tests."], "caution": "Some of these results are doubtful; see the notes after them.", "values": {"has_imaginary_modes": false, "highest_frequency_cm-1": 1465, "optical_frequencies_at_gamma_cm-1": [122, 127, 137, 137, 160, 160, 724, 724, 832, 1080, 1373, 1373], "highest_longitudinal_frequency_at_gamma_cm-1": 1465, "frequencies_at_zone_boundary_cm-1": {"q = (0, 1/2, 1)": [57, 67, 92, 106, 115, 134, 147, 157, 160, 724, 727, 832, 1079, 1399, 1410], "q = (1/2, 0, 1/2)": [62, 87, 95, 113, 124, 137, 138, 154, 174, 724, 726, 832, 1079, 1366, 1448], "q = (0, 0, 3/2)": [81, 81, 99, 99, 110, 125, 139, 143, 143, 724, 724, 833, 1080, 1407, 1407]}, "dispersion_cm-1": {"(ζ, 0, 0)": {"ζ = 0": [0, 0, 0, 122, 127, 137, 141, 160, 205, 724, 724, 832, 1080, 1373, 1465], "ζ = 3/8*": [45, 67, 108, 110, 119, 134, 148, 155, 172, 725, 726, 832, 1080, 1375, 1453], "ζ = 3/4": [66, 82, 91, 110, 112, 125, 144, 150, 162, 724, 725, 832, 1080, 1387, 1421], "ζ = 9/8*": [59, 71, 102, 105, 113, 117, 146, 152, 158, 725, 725, 833, 1080, 1396, 1404], "ζ = 3/2": [57, 67, 92, 106, 115, 134, 147, 157, 160, 724, 727, 832, 1079, 1399, 1410]}, "(ζ, ζ, 0)": {"ζ = 0": [0, 0, 0, 122, 127, 137, 141, 160, 205, 724, 724, 832, 1080, 1373, 1465], "ζ = 1/6*": [32, 58, 89, 112, 122, 138, 147, 157, 183, 724, 726, 832, 1080, 1375, 1456], "ζ = 1/4": [47, 79, 101, 117, 123, 138, 147, 152, 162, 725, 726, 832, 1080, 1378, 1448], "ζ = 1/3*": [63, 83, 99, 111, 122, 136, 146, 152, 155, 725, 726, 832, 1079, 1384, 1436], "ζ = 1/2": [57, 67, 92, 106, 115, 134, 147, 157, 160, 724, 727, 832, 1079, 1399, 1410]}, "(0, 0, ζ)": {"ζ = 0": [0, 0, 0, 122, 137, 137, 160, 160, 185, 724, 724, 835, 1080, 1373, 1373], "ζ = 3/8*": [17, 17, 40, 121, 132, 132, 159, 159, 181, 724, 724, 835, 1080, 1378, 1378], "ζ = 3/4": [49, 49, 75, 116, 121, 121, 153, 153, 169, 724, 724, 834, 1080, 1390, 1390], "ζ = 9/8*": [71, 71, 106, 109, 109, 112, 146, 146, 153, 725, 725, 833, 1080, 1402, 1402], "ζ = 3/2": [81, 81, 99, 99, 110, 125, 139, 143, 143, 724, 724, 833, 1080, 1407, 1407]}}, "density_of_states": {"bin_width_cm-1": 100, "percent_of_modes": [19, 41, 0, 0, 0, 0, 0, 13, 7, 0, 7, 0, 0, 6, 7]}, "mean_frequency_cm-1": 481, "mean_frequency_by_element_cm-1": {"K": 122, "N": 933, "O": 450}, "debye_temperature_of_the_mean_frequency_K": 923, "widest_gap_cm-1": 519, "branch_groups": [{"branches": 9, "range_cm-1": [0, 205], "kinetic_energy_percent": {"O": 59, "K": 33}}, {"branches": 2, "range_cm-1": [724, 728], "kinetic_energy_percent": {"O": 93}}, {"branches": 1, "range_cm-1": [832, 835], "kinetic_energy_percent": {"N": 77, "O": 23}}, {"branches": 1, "range_cm-1": [1079, 1081], "kinetic_energy_percent": {"O": 100}}, {"branches": 2, "range_cm-1": [1366, 1465], "kinetic_energy_percent": {"N": 71, "O": 29}}], "zero_point_energy_meV_per_atom": 89.5, "vibrational_free_energy_meV_per_atom": {"50 K": 89, "100 K": 85, "200 K": 70, "298 K": 47, "600 K": -55, "1000 K": -241}, "vibrational_entropy_J_per_K_mol_atoms": {"50 K": 3.4, "100 K": 10.0, "200 K": 19.2, "298 K": 25.5, "600 K": 38.7, "1000 K": 50.1}, "isochoric_heat_capacity_J_per_K_mol_atoms": {"50 K": 6.7, "100 K": 11.8, "200 K": 14.8, "298 K": 16.8, "600 K": 21.0, "1000 K": 23.2}, "isochoric_specific_heat_at_298_K_J_per_g_K": 0.83, "mean_on_site_force_constant_N_per_m": {"K": 39, "N": 939, "O": 370}, "rms_displacement_along_one_axis_at_298_K_Å": null, "rms_displacement_along_one_axis_at_0_K_Å": null, "rms_displacement_by_axis_at_298_K_Å": null}, "measured": ["Measured on KNO3 (Pnma): heat capacity 96.4 J/(mol K) (298 K).", "Measured on KNO3 (Pnma): heat capacity 19.3 J/(K·mol of atoms) (298 K).", "Measured on KNO3 (Pnma): heat capacity 23 cal/(mol K) (298 K).", "Measured on KNO3 (orthorhombic G0_2 type, Pnma): standard entropy 132.9 J/(mol K), or 26.58 J/(K·mol of atoms) (298 K).", "Measured on KNO3 (Pnma): standard entropy 133.1 J/(mol K) (298.15 K, evaluated compilation).", "Measured on KNO3 (Pnma): standard entropy 31.77 cal/(mol K), or 26.59 J/(K·mol of atoms) (298.16 K)."], "structure": {"cell": {"a": 5.446, "c": 8.827}, "sites": [["K", "3a", 0, 0, 0], ["N", "3a", 0, 0, 0.4362], ["O", "9b", 0.1329, 0.8671, 0.4348]], "relaxed_in": "r²SCAN", "starting_structure": "a measured one from the Crystallography Open Database"}, "ground_state": {"method": "r²SCAN", "program": "dft", "energy_above_hull_meV_per_atom": 0, "magnetic_order": "none"}, "notes_on_the_results": {"notes": ["No mode is imaginary at the wavevectors that were calculated. Between them the interpolation dips to 4i cm⁻¹ in a few modes, which is probably its own error.", "The zone's boundary is listed only where a wave doubles the cell. The softest mode there has 52% of its kinetic energy on O, 33% on K and 15% on N, and moves the atoms mostly perpendicular to c. O moves furthest.", "The displacements are unsettled and may be far off, and the sums at 50 to 200 K are less sure than the rest, since they rest on the longest waves, which the interpolation makes too soft.", "The dispersion's lines are in the reciprocal axes of the conventional cell, and run from Γ up to the wave that doubles the primitive cell. A point with * is interpolated, which is least sure for the lowest branches, and can make a real mode imaginary. At ζ = 0 the longitudinal modes have their shift for that direction. Here the interpolation may well make the lowest modes too soft."]}, "run_times": {"this_property": ["r²SCAN single point, 31 runs: from 7 s (5 atoms, 256 k-points) to 18 s (10 atoms, 128 k-points) on 4 vCPUs (AMD EPYC), summing to 7.3 min.", "r²SCAN single point, 80 runs (20 atoms, 64 k-points): 5 to 13 s each on 16 vCPUs (AMD EPYC), summing to 12 min.", "r²SCAN DFPT permittivity and Born charges with their ground state (5 atoms, 175 k-points, further k-points of its own for the field's response): 10 s on 4 vCPUs (AMD EPYC).", "phonopy, phonon spectrum and thermal properties from given force constants (5 atoms): 2 s on 4 vCPUs (AMD EPYC).", "phonopy, phonon density of states from given force constants (5 atoms): 2 s on 4 vCPUs (AMD EPYC).", "phonopy, phonon dispersion from given force constants (5 atoms): 2 s on 4 vCPUs (AMD EPYC).", "Together these used 3.7 vCPU-hours."]}}